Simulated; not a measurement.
{"formula": "La2YbRhO6", "space_group": "P2_1/c", "property": "electric field gradients and quadrupole couplings", "method": {"name": "r²SCAN", "program": "dft", "known_error": "In our tests on 74 crystals, none a known magnet or with a U, 83 quadrupole couplings lay typically 10% from the measured ones, but small ones can be far off, and in four salts with nearly degenerate d orbitals Fe's Mössbauer splittings were mostly 1.6 to 3 times too large."}, "notes": ["The gradients are for atoms at rest. Vzz is the tensor's principal value of largest size. A coupling is the size of eQVzz/h, for the isotope's tabulated quadrupole moment Q (Stone, IAEA, INDC(NDS)-0833, 2021). A site's number counts its element's sites in the structure's order.", "Spin–orbit coupling is left out, which can move the gradients at and beside Yb. In our tests it moved some heavy elements' by next to nothing, and Bi's in Bi₂Se₃ by over half.", "The gradients are those of the magnetic state, whose order, uneven filling of the orbitals or slight distortion can give a site a gradient or an asymmetry that the structure's symmetry forbids. Where it makes a site's atoms differ, the largest is given. An NQR line leaves out the hyperfine field of that order, which would split it.", "The remaining notes are on the crystal's structure and ground state.", "r²SCAN binds trivalent Yb too weakly, by about 0.6 eV for each Yb atom beyond its usual error, and divalent YbCl₂ by 0.4, in our tests against measurement. It also puts Yb's filled 4f levels too high, which narrows the gap of a compound of divalent Yb or closes it.", "Beside the open 4f shell of trivalent Ce, Eu or Yb, the gap in r²SCAN usually opens at the 4f levels, and was 4 to 8 times too narrow in our tests on five oxides.", "r²SCAN can choose the wrong magnetic order, or give one to a crystal that really has none."], "caution": "Some of these results are doubtful; see the notes after them.", "values": {"sites": {"La": {"Vzz_1e21_V_per_m2": -12.5, "asymmetry": 0.24, "Vzz_axis": "at 59° to its shortest bond (to O)", "isotope": "139La", "quadrupole_coupling_size_MHz": 62.5, "highest_NQR_line_MHz": 13.3}, "Yb": {"Vzz_1e21_V_per_m2": null}, "Rh": {"Vzz_1e21_V_per_m2": 2.07, "asymmetry": 1.0}, "O1": {"Vzz_1e21_V_per_m2": 6.74, "asymmetry": 0.22, "isotope": "17O", "quadrupole_coupling_size_MHz": 4.17, "highest_NQR_line_MHz": 1.24}, "O2": {"Vzz_1e21_V_per_m2": 6.52, "asymmetry": 0.5, "isotope": "17O", "quadrupole_coupling_size_MHz": 4.03, "highest_NQR_line_MHz": 1.16}, "O3": {"Vzz_1e21_V_per_m2": 6.49, "asymmetry": 0.54, "isotope": "17O", "quadrupole_coupling_size_MHz": 4.02, "highest_NQR_line_MHz": 1.15}}}, "structure": {"cell": {"a": 5.701, "b": 5.844, "c": 9.858, "beta": 124.52}, "sites": [["La", "4e", 0.2659, 0.0517, 0.7515], ["Yb", "2a", 0, 0, 0], ["Rh", "2d", 0.5, 0, 0.5], ["O", "4e", 0.1565, 0.032, 0.2592], ["O", "4e", 0.2637, 0.6963, 0.0545], ["O", "4e", 0.3623, 0.2087, 0.053]], "relaxed_in": "r²SCAN", "starting_structure": "a calculated one from the Open Quantum Materials Database"}, "ground_state": {"method": "r²SCAN", "program": "dft", "energy_above_hull_meV_per_atom": 10, "magnetic_order": "ferromagnetic", "kind_of_order_is_decided_in_this_method": false}, "notes_on_the_results": {"notes": ["In 10²¹ V/m², Vzz comes out as −4.59 (asymmetry 0.63) at Yb. That isn't given as a value, since the f shell may be partly filled, and this calculation can't be relied on for which of its orbitals are filled.", "Where the asymmetry is near 1, Vzz's sign and axis say little.", "The remaining notes are on the crystal's structure and ground state.", "The magnetic order is undecided, since the lowest states are too close to rank with confidence."]}, "run_times": {"this_property": ["r²SCAN single point with electric field gradients (20 atoms, 160 k-points, spin-polarised): 3.3 min on 16 vCPUs (AMD EPYC)."]}}